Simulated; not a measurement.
{"property": "migration barrier of a dopant or an impurity", "host": "SnO", "host_structure": "tetragonal", "guest": "F", "defect": "interstitial F", "charge": 1, "unpaired_electrons": 0, "choice_of_charge": "A rough first look in r²SCAN tried the charges +1 and −1. This one was taken as the lowest of those over part of the gap. It needn't be the stable one at a given Fermi level.", "definition": "The highest point of the lowest path that was found on which the guest can travel without end in at least one direction, counted from the defect's lowest form (a form is a relaxed local minimum), at a fixed charge and spin. As for diffusion in equilibrium, the path needn't pass through that form, though a guest that starts there has to get out of it first. The guest may take a host atom's site while that atom stays beside it (within 3.3 Å for the lowest form, unless the path has a lower one, and about 4.7 Å on the way, or 0.3 Å more in the larger cell). It leaves out the energy to form the defect, and any trapping at others.", "method": "Plane-wave PAW DFT in our DFT code, on the host's r²SCAN lattice, with the supercell fixed and all atoms free. Forms were relaxed from many starts and joined by climbing-image elastic bands, in r²SCAN at 420 eV, in 64 sites with one mean-value k-point. The search then went on from its low forms and hops in 216 sites with one mean-value k-point. In all it took 102 relaxations and 93 bands in r²SCAN. r²SCAN's barrier is from single points on the deciding structures, at 520 eV with 2×2×2 k-points. HSE06's adds to each of those the change from r²SCAN to HSE06 in the 64-site cell, where both relaxed the forms and the bands. HSE06 had no search of its own. The barrier has no spin polarisation. Single points at 420 eV, with the searches' k-points, then tested the lowest form and the highest saddle against r²SCAN's triplet and, if that lay under 2.5 eV above, against a start with opposite spins. Warnings about magnetism can come from those. A charged cell has a uniform background, and no correction, which would nearly cancel in a barrier. There is no zero-point, thermal, spin–orbit or added dispersion term.", "known_errors": "Against measured barriers of interstitials, r²SCAN missed 13 in covalent semiconductors, mostly silicon, by 0.11 eV on average (at worst 0.75 too low); 5 of H, Li and He in TiO₂, SnO₂ and In₂O₃ by 0.42 eV on average (at worst 1.15 too low); and 10 loosely measured ones, most in nitrides, by 0.43 eV on average (at worst 1.15 too low). HSE06 did about as well. None was of a halogen or in HfO₂, ZrO₂ or Al₂O₃, and a measured barrier can include trapping or be along a harder direction. The search can miss a lower form or path. A second one, with other random starts and twice the effort, moved 3 of 97 barriers by over 0.1 eV. VASP, on the same structures, came within 0.02 eV of 18 r²SCAN barriers of closed-shell defects in hosts with a gap, on average, and 0.11 at worst.", "doubts": ["Some of these results are doubtful; see the notes after them."], "migration_barrier_eV": {"r2SCAN": null, "HSE06": null}, "why_null": {"r2SCAN": "In r²SCAN, at the saddle, holes have spread into the host's valence band, so the defect doesn't hold this charge there.", "HSE06": "In r²SCAN, at the saddle, holes have spread into the host's valence band, so the defect doesn't hold this charge there."}, "path": {"about": "Structures and energies here are r²SCAN's as relaxed, before the final single points, and energies count from form A. A letter stands for all of a form's copies by symmetry, and a hop may be taken either way. Up to five of the lowest forms are listed, with those on the path. Other atoms than those named may lie well off their sites.", "forms": {"A": {"r2SCAN_energy_eV": 0.0, "is": "F between the sites. Nearest to the guest are 1 Sn at 1.95 Å."}, "B": {"r2SCAN_energy_eV": 0.3, "is": "F between the sites. Nearest to the guest are 6 Sn at 2.44 to 2.73 Å and 4 O at 2.48 to 2.49 Å."}, "C": {"r2SCAN_energy_eV": 0.48, "is": "F on a site of O, with a displaced O atom 3.1 Å from it. Nearest to the guest are 4 Sn at 2.32 to 2.39 Å and 4 O at 2.63 to 2.65 Å."}, "D": {"r2SCAN_energy_eV": 0.51, "is": "F on a site of O, with a displaced O atom 2.8 Å from it. Nearest to the guest are 4 Sn at 2.26 to 2.46 Å and 5 O at 2.65 to 2.79 Å."}, "E": {"r2SCAN_energy_eV": 0.85, "is": "F on a site of O, with a displaced O atom 3.2 Å from it. Nearest to the guest are 1 Sn at 2.14 Å, 3 Sn at 2.39 to 2.48 Å and 4 O at 2.59 to 2.65 Å."}}, "hops": [{"hop": 1, "between": ["B", "B"], "largest_moves": "F by 3.6 Å", "r2SCAN_energies_along_it_eV": [0.3, 0.38, 0.43, 0.47, 0.45, 0.41, 0.33, 0.3], "is_the_highest": true}], "a_sequence_of_hops_that_repeats": [1], "at_the_highest_saddle": "Nearest to the guest are 2 Sn at 2.16 Å.", "r2SCAN_top_of_the_lowest_path_found_that_passes_through_A_as_relaxed_eV": 0.54}, "r2SCAN_as_relaxed_by_sites_in_the_supercell_eV": {"64": 0.58, "216": 0.47}, "structures": {"about": "The cells are the host's r²SCAN ones. The atoms are those within 4.5 Å of the guest, in Å from it, as r²SCAN relaxed them. The saddle needn't lie beside the lowest form.", "space_group": "P4/nmm (129)", "conventional_cell_ang": [[3.808, 0.0, 0.0], [0.0, 3.808, 0.0], [0.0, 0.0, 4.94]], "supercell_ang": [[-11.423, 11.423, 0.0], [-11.423, -11.423, 0.0], [11.423, 0.0, 14.819]], "lowest_form": ["F 0.00 0.00 0.00", "Sn 0.00 0.01 -1.95", "Sn -1.91 -1.90 1.28", "Sn 1.91 -1.90 1.28", "Sn -1.91 1.92 1.28", "Sn 1.91 1.92 1.28", "O 0.00 -1.90 2.41", "O -1.91 0.01 2.41", "O 1.91 0.01 2.41", "O 0.00 1.92 2.42", "O 0.00 -1.90 -2.59", "O 1.91 0.01 -2.59", "O -1.91 0.01 -2.59", "O 0.00 1.92 -2.59", "Sn 0.00 0.01 3.55", "Sn 0.00 -3.84 -1.36", "Sn 3.85 0.01 -1.36", "Sn -3.85 0.01 -1.36", "Sn 0.00 3.86 -1.36"], "highest_saddle": ["F 0.00 0.00 0.00", "Sn -1.13 1.14 1.44", "Sn 1.14 -1.13 -1.45", "O -1.08 -0.84 2.48", "O -0.84 -1.08 -2.49", "O 0.84 1.09 2.48", "O 1.08 0.85 -2.49", "Sn -1.00 -2.77 1.31", "Sn -2.77 -1.00 -1.32", "Sn 2.78 1.01 1.31", "Sn 1.01 2.78 -1.32", "Sn 0.86 -0.85 3.59", "Sn -0.86 0.87 -3.60", "O 0.87 -2.76 2.47", "O 2.77 -0.87 2.47", "O -2.76 0.88 -2.47", "O -0.87 2.77 -2.47", "Sn 2.80 -2.79 1.30", "Sn -2.80 2.81 -1.31", "O 1.04 -3.03 -2.81", "O -3.03 1.05 2.81", "O -1.04 3.04 2.81", "O 3.04 -1.04 -2.81"]}, "notes_on_the_results": {"doubts": ["The lowest form's or the saddle's largest moves, in the smaller cell and then in HSE06, add up to over 0.8 Å, so HSE06's value is less sure."]}, "warnings_in_any_run_including_those_set_aside": {"cutoff_below_recommended": "The cutoff of 420 eV is below the recommended 500 eV.", "barrier_in_doubt": "The path is highest at an end point, so it has no barrier, to the accuracy of force_tolerance.", "neb_end_point": "The last end point is roughly 0.004 eV above its minimum, with a residual force of 0.037 eV/Å, so the barrier from this end point is underestimated.", "lost_moment": "An atom or the cell lost its initial magnetic moment.", "gap_may_close": "The band gap may be spurious or overestimated because this calculation uses exact exchange with too few k-points."}, "run_times": ["a first look at one charge, with several r²SCAN relaxations side by side, in our DFT code (65 atoms): 233 s on 16 vCPUs (AMD EPYC).", "a stretch of the search, which is many r²SCAN relaxations and elastic bands, in our DFT code, 5 runs (65 to 217 atoms): 4,386 to 6,663 s each on 16 vCPUs (AMD EPYC).", "r²SCAN single point, in our DFT code, 2 runs (65 atoms): 19 to 22 s each on 16 vCPUs (AMD EPYC).", "r²SCAN single point, at the higher cutoff and on the finer mesh, in our DFT code, 3 runs (217 atoms): 355 to 372 s each on 16 vCPUs (AMD EPYC).", "relaxations in r²SCAN and then in HSE06, in our DFT code (65 atoms): 79 s on 16 vCPUs (AMD EPYC).", "elastic bands in r²SCAN and then in HSE06, with their ends' relaxations, in our DFT code, 2 runs (65 atoms): 758 to 950 s each on 16 vCPUs (AMD EPYC).", "HSE06 single point, in our DFT code (65 atoms): 72 s on 16 vCPUs (AMD EPYC).", "r²SCAN single points that test a closed shell against spin-polarised states, in our DFT code (217 atoms): 749 s on 16 vCPUs (AMD EPYC).", "r²SCAN and HSE06 single points that test a closed shell against spin-polarised states, in our DFT code, 2 runs (65 atoms): 322 to 357 s each on 16 vCPUs (AMD EPYC)."]}